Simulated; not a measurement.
{"formula": "UGeTe", "space_group": "I4/mmm", "property": "magnetic ground state among collinear orders", "method": {"name": "r²SCAN", "program": "dft", "known_error": "On compounds of Ce, Yb and the actinides in our tests, it told rightly whether a magnet has a net moment or is an antiferromagnet in 29 of 41, and gave moments to 30 of 43 that have no magnetic order."}, "notes": ["The moments are spins alone, and a site's is that within a sphere whose radius is about 0.4 of its atom's shortest bond.", "The values with spin–orbit coupling rest on a further run, with no atom moved and the spins started along c. All the others leave it out.", "A partly filled 5f shell has several states in r²SCAN, and a calculation can end in one that is up to 0.1 eV per atom above the lowest, with another gap and another ranking of the magnetic orders. In our tests, r²SCAN's volumes for metals with moments on uranium ran from 4% too small to 7% too large.", "The moments on uranium are the spins alone, without the orbital moment, which opposes the spin and is usually as large or larger. The real moments on uranium, and their order, may be quite different, and in many such metals they vanish.", "DFT can miss strong correlation in the 5f bands of uranium, so the real states at the Fermi level may be quite different.", "r²SCAN can give a metal moments that are too large, or that the real one lacks, and can choose the wrong order."], "caution": "Some of these results are doubtful; see the notes after them.", "structure": {"cell": {"a": 4.114, "c": 18.142}, "sites": [["U", "4e", 0, 0, 0.1222], ["Ge", "4c", 0, 0.5, 0], ["Te", "4e", 0, 0, 0.3126]], "relaxed_in": "r²SCAN", "starting_structure": "a measured one from the Crystallography Open Database"}, "values": {"magnetic_order": "antiferromagnetic", "kind_of_order_is_decided_in_this_method": true, "net_moment_μB_per_formula_unit": 0.0, "site_moments_μB": {"U": [2.21, -2.21], "Te": [0.08, -0.08]}, "with_spin_orbit": {"sizes_of_spin_moments_μB": {"U": 2.0}}, "without_it_on_the_same_k_points": {"sizes_of_spin_moments_μB": {"U": 2.18}}, "list_of_orders": [{"order": "spins opposed in none of the U–U pairs at 4.11 Å, all at 4.44 Å, all at 5.48 Å and none at 5.81 Å", "energy_meV_per_magnetic_atom": -5.7}, {"order": "the ground state's order (spins opposed in none of the U–U pairs at 4.11 Å, all at 4.44 Å, none at 5.48 Å and none at 5.81 Å)", "energy_meV_per_magnetic_atom": -1.7}, {"order": "parallel spins", "energy_meV_per_magnetic_atom": 0}, {"order": "spins opposed in none of the U–U pairs at 4.11 Å, none at 4.44 Å, all at 5.48 Å and none at 5.81 Å", "energy_meV_per_magnetic_atom": 0.8}, {"order": "spins opposed in all of the U–U pairs at 4.11 Å, all at 4.44 Å, half at 5.48 Å and none at 5.81 Å", "energy_meV_per_magnetic_atom": 13.2}]}, "measured": ["The measured magnetic order is antiferromagnetic, down to 4.2 K, by magnetic measurements (quoted by Zygmunt and Czopnik, Physica Status Solidi (a), 1973).", "A real order can be non-collinear, or repeat over a longer distance than any of the few arrangements that are calculated."], "ground_state": {"method": "r²SCAN", "program": "dft", "energy_above_hull_meV_per_atom": 40}, "notes_on_the_results": {"notes": ["By their coarse meshes of k-points, the list's energies can be several meV off.", "An estimate puts this formula's other structure higher. It rests on a stored DFT result in the DFT code's r²SCAN.", "Spins are parallel out to 4.11 Å, and opposed in all of the U–U pairs at 4.43 Å and in none at 5.47 Å. The spins form (001) layers 4.4 to 4.6 Å apart, two up and two down.", "This is the lowest state found from ten collinear starts. The list's distances and energies, per U, are from rougher runs with fewer k-points, on the structure relaxed from parallel spins. With the two compared states relaxed and with the full k-points, this state lies 6.6 meV per U below parallel spins. The order that is lowest in the list ends 2.6 meV per U above this one. The list leaves out further states, from +12.4 up."]}}